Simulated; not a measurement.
{"formula": "Cs2KIrI6", "space_group": "Fm-3m", "property": "relaxed structure and formation energy", "method": {"name": "r²SCAN+rVV10", "program": "our DFT code"}, "notes": ["A learned potential took the relaxation's first steps, and DFT finished it. No distortion of lower symmetry was looked for, except any that an order of spins or orbitals brings, so the crystal may be unstable against one.", "The values with spin–orbit coupling rest on a further run, with no atom moved. All the others leave it out. In our tests on six compounds, our DFT code and VASP differed by 0.01 eV per atom on average in the coupling's effect on the formation energy.", "The hull is built from a list of measured and predicted phases of these elements, in the same method. Most of those were relaxed by a learned potential and then loosely by DFT, which in a few left the potential's cell as it was.", "In our tests the cohesive energies of 22 transition metals missed by 0.4 eV per atom on average, and a compound carries its elements' errors in proportion.", "The formation energy is relative to bcc Cs, bcc K, fcc Ir and solid I₂.", "Our list of phases has no other structure of this formula, so none was compared.", "In our tests on compounds of Rh, Ir, Pd, Pt or Au with oxygen or a halogen, the gap in r²SCAN+rVV10 was typically 30 to 50% narrower than HSE06's, which may itself be too wide.", "With spin–orbit coupling a gap in r²SCAN+rVV10 is usually too narrow, so it needn't be nearer the real one than the gap without."], "structure": {"cell": {"a": 11.883}, "sites": [["Cs", "8c", 0.25, 0.25, 0.25], ["K", "4a", 0, 0, 0], ["Ir", "4b", 0.5, 0.5, 0.5], ["I", "24e", 0.2746, 0, 0]], "relaxed_in": "r²SCAN+rVV10", "before_relaxation": {"source": "a calculated one from the Alexandria database", "space_group": "Fm-3m", "cell": {"a": 12.19}, "sites": [["Cs", "8c", 0.25, 0.25, 0.25], ["K", "4a", 0, 0, 0], ["Ir", "4b", 0.5, 0.5, 0.5], ["I", "24e", 0.2783, 0, 0]]}}, "values": {"formation_energy_eV_per_atom": -1.076, "energy_above_hull_meV_per_atom": 62, "cohesive_energy_eV_per_atom": 2.96, "band_gap_eV": 1.7, "gap_is_direct": true, "least_direct_gap_eV": 1.7, "density_g_per_cm3": 4.98, "volume_Å3_per_atom": 41.94, "magnetic_order": "none", "formation_energy_with_spin_orbit_eV_per_atom": -1.058, "band_gap_with_spin_orbit_eV": 1.43, "least_direct_gap_with_spin_orbit_eV": 1.43, "dimensions_of_bonding": 3, "is_polar": false, "nearest_neighbours_Å": {"Ir–I": 2.68, "K–I": 3.26, "Cs–I": 4.21}, "neighbours": {"Cs": "12 I at 4.21 Å [CsI₁₂ cuboctahedron]", "K": "6 I at 3.26 Å [KI₆ octahedron]", "Ir": "6 I at 2.68 Å [IrI₆ octahedron]", "I": "1 Ir at 2.68 Å, 1 K at 3.26 Å and 4 Cs at 4.21 Å"}, "lowest_mixture_of_other_formulas": [{"formula": "CsI", "space_group": "Pm-3m", "share_of_atoms": 0.4, "formation_energy_eV_per_atom": -1.802, "structure_is_from": "the Materials Project"}, {"formula": "IrI3", "space_group": "C2/m", "share_of_atoms": 0.4, "formation_energy_eV_per_atom": -0.197, "structure_is_from": "the Materials Project"}, {"formula": "KI", "space_group": "Fm-3m", "share_of_atoms": 0.2, "formation_energy_eV_per_atom": -1.693, "structure_is_from": "the Materials Project"}], "energy_above_that_mixture_meV_per_atom": 62}, "notes_on_the_results": {"notes": ["No moments survive from a start with parallel spins.", "The band gap is direct, at X."], "on_the_method": {"known_error": "On compounds with a large volume per atom in our tests, it missed measured formation enthalpies by 0.06 eV per atom and volumes by 1.7% on average. Its competing phases and elements may have used any of our builds. Put on one zero, their energies agreed within 0.13 meV per atom in nine of ten, but about one magnetic run in fifty ended in another state."}}, "run_times": {"relaxation_and_ground_state": ["The learned potential PET-MAD, first guess at the structure, which DFT may not use (10 atoms): 16 s on 4 vCPUs (AMD EPYC).", "Our DFT code, r²SCAN+rVV10 single point, 2 runs (10 atoms): 9 s (16 k-points) and 12 s (3×3×3 k-mesh, spin-polarised) on 4 vCPUs (Intel Xeon).", "Our DFT code, r²SCAN+rVV10 relaxation (10 atoms, 3×3×3 k-mesh, 5 steps): 12 s on 4 vCPUs (Intel Xeon).", "Our DFT code, r²SCAN+rVV10 relaxation (10 atoms, 5×5×5 k-mesh, 2 steps): 8 s on 16 vCPUs (Intel Xeon).", "Our DFT code, r²SCAN+rVV10 single point with band energies, 3 runs (10 atoms, 3×3×3 k-mesh): from 12 s (bands at 6 k-points) to 21 s (bands at 22 k-points) on 4 vCPUs (Intel Xeon), summing to 49 s.", "Our DFT code, r²SCAN+rVV10+SOC single point with band energies, 2 runs (10 atoms, 16 k-points): 14 s (bands at 6 k-points) and 14 s (with a search for the band edges over many further k-points) on 16 vCPUs (Intel Xeon).", "Together these used 16 vCPU-minutes."]}}